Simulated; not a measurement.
{"formula": "La6As2PS3", "space_group": "C2/m", "property": "Bader charges", "method": {"name": "r²SCAN+rVV10, with Bader's analysis of the density", "program": "our DFT code", "known_error": "In our tests on over 100 crystals, our DFT code's and VASP's mean charges of an element differed by 0.01 e in the median, and by about 0.3 e at most, in perchlorates, where our DFT code's match a calculation with all the electrons."}, "notes": ["A Bader charge is not an oxidation state: in a salt it's usually smaller, and in an alloy it also counts how the atoms share the space.", "Our own script averages the atoms' charges, and gives any maximum of the density on a bond between two like atoms of a non-metal or metalloid to those atoms.", "Electrons between the atoms, as in an electride, count as an atom's unless the density has a maximum there."], "values": {"mean_charges_e": {"La": 1.64, "As": -1.76, "P": -1.84, "S": -1.5}, "mean_basin_volumes_Å3": {"La": 22.7, "As": 33.8, "P": 32.1, "S": 29.6}}, "structure": {"cell": {"a": 18.476, "b": 4.251, "c": 8.477, "beta": 102.81}, "sites": [["La", "4i", 0.1648, 0, 0.0804], ["La", "4i", 0.1659, 0, 0.5846], ["La", "4i", 0.4993, 0, 0.2451], ["As", "4i", 0.3335, 0, 0.6668], ["P", "2a", 0, 0, 0], ["S", "2c", 0, 0, 0.5], ["S", "4i", 0.3327, 0, 0.1665]], "relaxed_in": "r²SCAN+rVV10", "starting_structure": "a calculated one from the Alexandria database"}, "ground_state": {"method": "r²SCAN+rVV10", "program": "our DFT code", "energy_above_hull_meV_per_atom": 4, "magnetic_order": "none"}, "run_times": {"this_property": ["Our DFT code, r²SCAN+rVV10 single point with Bader charges (12 atoms, 288 k-points): 24 s on 16 vCPUs (AMD EPYC)."]}}